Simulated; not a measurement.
{"formula": "ScPdBi", "space_group": "F-43m", "property": "refractive index and optical absorption", "method": {"name": "r²SCAN with spin–orbit coupling, by independent particles, with the shift that would give HSE06's gap without the coupling, and without excitons, local fields or phonons", "program": "dft", "known_error": "In our tests it missed 15 measured gaps of compounds of Tl, Pb or Bi by 0.4 eV on average, mostly too low, and eight refractive indices were 4% too high."}, "notes": ["Each transition is smeared by 0.1 eV, which limits how well an onset is placed.", "The onsets share the error of HSE06's gap. In our tests on nine compounds of Pd, Pt or Ir without moments, none an oxide, fluoride or chloride, HSE06 missed the measured gap by 0.3 eV on average, either way.", "The remaining notes are on the crystal's structure and ground state.", "The ground state's two gaps alone don't show whether spin–orbit coupling has inverted the bands.", "Without spin–orbit coupling, the gap in r²SCAN of a compound of Pb, Bi or Po can be far wider than the real one, as it is in PbTe and Bi₂Te₃."], "caution": "Some of these results are doubtful; see the notes after them.", "values": {"refractive_index_at_long_wavelengths": 4.68, "electronic_permittivity": 21.9, "refractive_index_at_589_nm": 4.4, "abbe_number": null, "onset_of_direct_absorption_at_1_per_μm_eV": 0.56, "onset_above_band_gap_eV": 0.29, "onset_of_direct_absorption_at_10_per_μm_eV": 0.98, "direct_absorption_at_589_nm_per_μm": 43, "efficiency_of_an_ideal_solar_cell_0.5_μm_thick_by_direct_absorption_percent": 3.2}, "structure": {"cell": {"a": 6.469}, "sites": [["Sc", "4a", 0, 0, 0], ["Pd", "4c", 0.25, 0.25, 0.25], ["Bi", "4b", 0.5, 0.5, 0.5]], "relaxed_in": "r²SCAN", "starting_structure": "a calculated one from the Materials Project"}, "ground_state": {"method": "r²SCAN", "program": "dft", "energy_above_hull_meV_per_atom": 0, "magnetic_order": "none"}, "notes_on_the_results": {"notes": ["Every transition is moved up by 0.04 eV, which without the coupling would make the least direct gap 0.58 eV, as in HSE06. The coupling narrows r²SCAN's least direct gap by 0.02 eV, to 0.52 eV, which the shift makes 0.56 eV. It narrows r²SCAN's band gap by 0.08 eV, and the same change turns the 0.35 eV in HSE06 into 0.26 eV.", "Up to 8 eV, the mean ε₂, smoothed, has peaks of 21 at 2.5 eV, 11 at 5.1 eV and 9.0 at 6.1 eV.", "Light of 589 nm lies above the direct gap, so the index there is the real part of a complex one, which we haven't tested and which can change fast with the wavelength. The index doesn't rise from 656 nm to 486, where it is 4.48 and 3.92, so it has no Abbe number.", "Sunlight (AM1.5G) offers 69.0 mA/cm² above the band gap of 0.26 eV, of which a film 500 nm thick on a mirror, with no reflection at its front, absorbs 63.8 by direct transitions. With only the radiative loss of a perfect absorber with that gap, a film's efficiency would be 3.2%.", "Without the coupling, by the same functional and shift, absorption would reach 1 per μm at 0.58 eV, which is 0.23 eV above its band gap of 0.35 eV; at 589 nm the absorption would be 43 per μm and the index 4.46; a film's efficiency would be 6.4%."]}, "run_times": {"this_property": ["r²SCAN single point (3 atoms, 5×5×5 k-mesh): 4 s on 4 vCPUs (AMD EPYC).", "HSE06 single point (3 atoms, 6×6×6 k-mesh): 8 s on 16 vCPUs (Intel Xeon 6975P-C).", "HSE06 single point with band energies (3 atoms, 6×6×6 k-mesh, bands at 2 k-points): 14 s on 16 vCPUs (Intel Xeon 6975P-C).", "r²SCAN+SOC single point with band energies (3 atoms, 6×6×6 k-mesh, with a search for the band edges over many further k-points): 7 s on 4 vCPUs (AMD EPYC).", "r²SCAN+SOC ground state and band symmetries (3 atoms, 6×6×6 k-mesh): 7 s on 16 vCPUs (AMD EPYC).", "r²SCAN+SOC single point with independent-particle optics (3 atoms, 7×7×7 k-mesh, 35×35×35 k-mesh for the optics, 48 empty bands): 3.5 min on 16 vCPUs (AMD EPYC).", "r²SCAN single point with independent-particle optics (3 atoms, 7×7×7 k-mesh, 35×35×35 k-mesh for the optics, 24 empty bands): 28 s on 16 vCPUs (AMD EPYC).", "r²SCAN single point with independent-particle optics (3 atoms, 8×8×8 k-mesh, 24 empty bands): 15 s on 4 vCPUs (AMD EPYC).", "Together these used 73 vCPU-minutes."]}}